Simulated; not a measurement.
{"formula": "MnRhP", "space_group": "P-62m", "property": "pair of antisites", "of": {"defect": "Mn and Rh on each other's sites", "charge": 0}, "method": {"name": "r²SCAN supercell, relaxed in a fixed cell", "program": "dft", "known_error": "It wasn't checked against measurement; in our tests larger cells changed it by up to 0.52 eV, and may change it by more where the two atoms aren't neighbours or leave their sites."}, "notes": ["Two nearby atoms of unlike elements, from among Mn and Rh, were exchanged in an antiferromagnetic supercell of 108 atoms that repeats every 10.8 Å, and all atoms were relaxed in the fixed cell.", "The remaining notes are on the crystal's structure and ground state.", "A real form can lie above another if it is made at high pressure or temperature. DFT can also misrank two forms, as r²SCAN puts rutile above anatase, and hcp Co above bcc.", "r²SCAN can give a metal moments that are too large, or that the real one lacks, and can choose the wrong order.", "r²SCAN's large moments on Mn made several metals' volumes over 5% too large in our tests."], "caution": "The crystal's structure or ground state is in some doubt; see the notes after the results.", "structure": {"cell": {"a": 6.233, "c": 3.594}, "sites": [["Mn", "3f", 0.4075, 0, 0], ["Rh", "3g", 0.7392, 0, 0.5], ["P", "1a", 0, 0, 0], ["P", "2d", "1/3", "2/3", 0.5]], "relaxed_in": "r²SCAN", "starting_structure": "a calculated one from the Materials Project"}, "values": {"energy_to_exchange_two_nearby_atoms_eV": 0.65}, "ground_state": {"method": "r²SCAN", "program": "dft", "energy_above_hull_meV_per_atom": 7, "magnetic_order": "antiferromagnetic"}, "notes_on_the_results": {"notes": ["The cheapest pair is Mn–Rh (2.86 Å), whose exchange takes 0.65 eV.", "The mean distance to the atoms that were nearest to each site goes from 2.64 to 2.62 Å with Rh on Mn's site (2 Rh and 5 P, which end at 2.40 to 2.82 Å) and from 2.38 to 2.32 Å with Mn on Rh's site (4 P).", "The exchanged atoms' moments: Mn −2.3 μB, against −3.7 on its own site. Each is counted in a sphere whose size follows the atom's shortest bond, so part of a change can come from that. It has a net moment of 0.86 μB.", "A learned potential (PET-OMat) gave DFT its first guesses, and found no other low minimum by pushing the atoms around this pair, leaving aside any in which it goes back. Also relaxed: Mn–Rh (2.76 Å), 0.04 eV higher; Mn–Rh (2.72 Å), 0.07 eV higher; Mn–Rh (2.87 Å), 0.12 eV higher.", "The remaining notes are on the crystal's structure and ground state.", "The crystal lies 7 meV per atom above another structure of this formula, one built by analogy with a form of MnCoP, in space group Pnma.", "In its magnetic order, a distortion shifts atoms by up to 0.02 Å, which is averaged out in the structure that is given."]}, "run_times": {"this_property": ["The learned potential PET-OMat, relaxations of a supercell with an antisite pair (108 atoms, 4 defect positions): 46 s on 16 vCPUs (Intel Xeon).", "r²SCAN relaxation in a fixed cell, 5 runs (108 atoms, 18 k-points, spin-polarised): from 4.1 min (5 steps) to 9.4 min (6 steps) on 16 vCPUs, summing to 38 min.", "r²SCAN single point, 16 runs (spin-polarised): from 55 s (36 atoms, 54 k-points) to 9.3 min (108 atoms, 108 k-points) on 16 vCPUs, summing to 63 min.", "r²SCAN single point, 2 runs (108 atoms, 108 k-points, spin-polarised): 16 to 24 min each on 32 vCPUs (Intel Xeon).", "Together these used 49 vCPU-hours.", "Its runs, timed or not, include those on the perfect crystal."]}}